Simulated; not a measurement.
{"property": "capture of carriers at a defect's level", "host": "diamond", "formula": "C", "space_group": "Fd-3m", "defect": "Ga on a site of C", "symbol": "Ga_C", "level": "(0/-1)", "series": ["Capture at the levels of Ga_C in diamond", "Capture at the (0/-1) level of Ga_C in diamond, alone and with a neighbouring defect", "Capture at the (0/-1) level of defects on a site of C in diamond", "Capture at the (0/-1) level of Ga on a group-IV site, in several hosts"], "method": "Every value is calculated by DFT, and not measured, in our plane-wave PAW DFT code. Each is under its method's name: the screened hybrid HSE06; DD-r²SCAN, which is r²SCAN with a share of 1/ε∞ = 0.173 of unscreened exact exchange; the middle-range hybrid HISS; or plain r²SCAN, whose gap is too narrow. The cell has 216 sites, on r²SCAN's lattice, with a shifted 2×2×2 k-mesh and smooth cutoffs centred on 390 eV (HSE06, DD-r²SCAN, HISS and r²SCAN). Each charge's start came from a search of many sites, shapes and spins in r²SCAN and HSE06. HSE06 relaxed those starts. To find two states that a downhill path joins, one charge's structure is then given the other charge and relaxed. Each method relaxed both states at those spins, and followed each along the line through the minima, with closed shells kept unpolarised. Lower electronic states were searched for at both minima's structures, and not at the other points. The points take a looser SCF tolerance than the default, which moved a test's energy by under 0.2 meV. Where the carrier leaves its orbital on the defect, the difference of the two curves is extended as a straight line. Levels have Kumagai and Oba's correction (Phys. Rev. B 89, 195205), and count from that method's own band edges. Cross-sections follow Alkauskas, Yan and Van de Walle (Phys. Rev. B 90, 075202), on each method's anharmonic curves. All take HSE06's electron–phonon coupling with the bands within 26 meV of the edge, uncorrected for the cell's charge, and a point charge's Sommerfeld factor at HSE06's harmonic mean mass. That analysis is by our own code. There is no spin–orbit coupling, dispersion term, vibrational entropy or narrowing of the gap by vibrations.", "lab_check": {"result": "This kind missed most of the marks that were set before it was compared with measurements. Only its levels passed. The figures are HSE06's, mostly for Si, Ge and GaN, and no gate oxide or silicon nitride was checked.", "levels": "Passed in HSE06 and DD-r²SCAN, and missed in the other two. 55 of 57 were found, and missed by 0.13 eV on average (10% of the gap), and by up to 0.67. DD-r²SCAN's missed by 0.13, HISS's by 0.18 and r²SCAN's by 0.28. Differences within a host missed by 0.14 eV, which is 90% of their mean size, though those over 0.2 eV had the right sign in 93% of pairs. The only three in oxides (Ga₂O₃ and ZnO) were all about 0.4 eV too shallow (34 to 71% of their depth). HSE06's gaps of GaN and AlN are 8% too narrow, and the other hybrids' 5 to 16% too wide. Oxides' gaps may be further off.", "relaxation_energies": "Missed. 20 were too large by 0.17 eV on average (53% of the measured mean), as an offset and not a factor, and the other hybrids' were larger still. In GaN about 0.07 eV of that comes from how the measured ones are defined. Changes within a host were good to 28%, and those over 0.1 eV had the right sign in 96% of pairs. Ten phonon energies were 37% too low, largely as they leave out the ions beyond the cell.", "light": "Missed. All 16 energies were too low, by 0.45 eV on average (17%; DD-r²SCAN's missed by 12% and HISS's by 11%) and by up to 1.3 in ZnO, though changes over 0.2 eV within a host all had the right sign. Ten widths in GaN were within 11% on average, but their order was unreliable.", "cross_sections": "Missed badly. 30 of 44 got a value. The 16 that release under three times their relaxation energy were off by a median factor of 10, and by up to 10⁵. The other 14 were off by a median factor of about 6,000, and by up to 10¹⁰ or more, nearly all too low, as were all 7 at attractive centres.", "barriers": "Missed. The cross-sections' own had a value for only 11, which missed by 0.02 eV on average, or as much as their size. Of the 16 classical barriers on the curves, 8 were under 0.1 eV, and the rest were 0.12 to 2.3 eV. So a high barrier or a small cross-section here doesn't show that the real capture is slow."}, "known_error": "A random sample, of 69 levels of 25 defects, was repeated in HSE06 in a cell about twice as large, at one k-point. In gaps over 2 eV the levels moved by 0.3% of the gap on average, the relaxation energies by 1.5% of their mean and the barriers by 5% of theirs. In narrower gaps those were 1.3%, 7% and 27%, the last mostly in a few cases. Cross-sections typically moved under twofold, but at worst by over 10⁵ (in Ge). By the later, fuller set of those repeats, about one in nine distances between the minima, and one in seven Huang–Rhys factors, moved by 10% or more. Searching 26 crossings in all coordinates changed their barriers by about 20% of their mean, and lowered 5 by over 0.1 eV. In a small cell, VASP's HSE06 repeated 172 sums of the two relaxation energies to 0.3% of their mean in the wider gaps, and to 0.5% in the narrower. In one more it ended in another electronic state, and was 55% higher. A barrier that rests on an extended curve is rough. Searching 47 defects again, with three times the random moves, found a state that was over 0.1 eV lower at 5 of their 154 stable charges (3%), all in oxides.", "definitions": "Q is the mass-weighted distance along the straight line from the higher charge's minimum (x = 0) to the lower's (x = 1). A charge's relaxation energy is its energy at the other's structure above its own minimum. Its phonon energy is from the cell's curvature along Q about that minimum, and its Huang–Rhys factor counts the phonons in its relaxation. A barrier on the curves is the least classical energy at which the two states meet, with the carrier at its band's edge. Tunnelling or a crossing off the line can make a real activation energy far lower, and a repulsive centre's field adds to it. Marcus's is (released − λ)²/4λ, for the mean relaxation energy λ, where the two are within twofold. A capture is inverted if it releases more than the final charge's relaxation energy. Light's energies are vertical ones, between the level and that band's edge. They're given where they lie in the gap and both charges keep the carrier on the defect, and don't show that it glows. A width is at half height, for a Gaussian. It takes one vibration along the line for all those in the cell, and so is narrower than they would give wherever soft and stiff ones both take part. A cross-section is for direct capture by many phonons alone, into one final structure, and is the coefficient over √(3kT/m), with the density-of-states mass. It leaves out capture through excited or hydrogen-like states, other vibrations, Auger capture and light, so a real one can be far larger. The carrier is taken to be in its band, though many oxides trap holes by themselves. A host's atom between the sites, with an empty site beside it, has sometimes just swung aside by about 1 Å, with its bonds whole. A small v is a vacancy.", "notes_with_values_in_HSE06_unless_they_name_another_method": ["Some of these results are doubtful; see the notes after them."], "band_gap_eV": {"HSE06": 5.29, "DD-r²SCAN": 5.59, "HISS": 6.02, "r²SCAN": 4.36}, "level_above_valence_band_eV": {"HSE06": 1.0, "DD-r²SCAN": 1.13, "HISS": 1.2, "r²SCAN": 0.66}, "distance_between_the_minima_u½Å": {"HSE06": 0.52, "DD-r²SCAN": 0.52, "HISS": 0.57, "r²SCAN": 0.46}, "longest_move_of_an_atom_Å": {"HSE06": 0.05, "DD-r²SCAN": 0.05, "HISS": 0.05, "r²SCAN": 0.04}, "states": [{"charge": 0, "net_spin_μB": 1, "structure_in_HSE06": "One Ga lies on a 4-fold site of C, with 4 C at 1.78 to 1.87 Å.", "relaxation_is_a_rough_one_from_an_extended_curve_in": "r²SCAN", "relaxation_energy_eV": {"HSE06": 0.21, "DD-r²SCAN": 0.23, "HISS": 0.27}, "phonon_energy_meV": {"HSE06": 80, "DD-r²SCAN": 81, "HISS": 81, "r²SCAN": 71}, "Huang_Rhys_factor": {"HSE06": 2.7, "DD-r²SCAN": 2.8, "HISS": 3.3, "r²SCAN": 1.3}}, {"charge": -1, "net_spin_μB": 0, "structure_in_HSE06": "One Ga lies on a 4-fold site of C, with 4 C at 1.79 Å.", "relaxation_energy_eV": {"HSE06": 0.25, "DD-r²SCAN": 0.26, "HISS": 0.31, "r²SCAN": 0.19}, "phonon_energy_meV": {"HSE06": 90, "DD-r²SCAN": 92, "HISS": 93, "r²SCAN": 89}, "Huang_Rhys_factor": {"HSE06": 2.8, "DD-r²SCAN": 2.8, "HISS": 3.3, "r²SCAN": 2.1}}], "electron_capture": {"reaction": "Ga_C(0) + e⁻ → Ga_C(-1)", "centre": "neutral", "energy_released_eV": {"HSE06": 4.29, "DD-r²SCAN": 4.46, "HISS": 4.81, "r²SCAN": 3.69}, "barrier_on_the_curves_eV": {"HSE06": "over 2.5", "DD-r²SCAN": "over 2.5", "HISS": "over 2.5", "r²SCAN": "over 2.5"}, "Marcus's_barrier_eV": {"HSE06": "over 2.5", "DD-r²SCAN": "over 2.5", "HISS": "over 2.5"}, "emitted_light_eV": {"HSE06": 4.05, "DD-r²SCAN": 4.2, "HISS": 4.51, "r²SCAN": 3.51}, "its_width_at_0_K_eV": {"HSE06": 0.35, "DD-r²SCAN": 0.36, "HISS": 0.39, "r²SCAN": 0.32}, "absorbed_light_that_frees_the_carrier_eV": {"HSE06": 4.51, "DD-r²SCAN": 4.69, "HISS": 5.08}, "doubts_on_the_cross_section": "In HSE06 the capture releases over three times its relaxation energy, where one vibration gives far too little, and other routes usually take over.", "direct_multiphonon_cross_section_at_300_K_cm²": {"HSE06": "under 1e-24", "DD-r²SCAN": "under 1e-24", "HISS": "under 1e-24", "r²SCAN": "under 1e-24"}, "in_HSE06": {"coupling_eV_per_u½Å": 0.036, "coupling_taken_at": "Ga_C(0)", "Sommerfeld_factor_at_300_K": 1.0}}, "hole_capture": {"reaction": "Ga_C(-1) + h⁺ → Ga_C(0)", "centre": "attractive", "energy_released_eV": {"HSE06": 1.0, "DD-r²SCAN": 1.13, "HISS": 1.2, "r²SCAN": 0.66}, "barrier_rests_on_an_extended_curve_in": "HSE06, DD-r²SCAN, HISS and r²SCAN", "Marcus's_barrier_eV": {"HSE06": 0.64, "DD-r²SCAN": 0.8, "HISS": 0.73}, "emitted_light_eV": {"HSE06": 0.79, "DD-r²SCAN": 0.9, "HISS": 0.93}, "its_width_at_0_K_eV": {"DD-r²SCAN": 0.31, "HISS": 0.35}, "absorbed_light_that_frees_the_carrier_eV": {"HSE06": 1.25, "DD-r²SCAN": 1.38, "HISS": 1.51, "r²SCAN": 0.85}, "doubts_on_the_cross_section": "In HSE06 the capture releases over three times its relaxation energy, where one vibration gives far too little, and other routes usually take over. An attractive centre often captures much faster through its hydrogen-like states.", "direct_multiphonon_cross_section_at_300_K_cm²": {"HSE06": 2.2e-16, "DD-r²SCAN": 3.2e-17, "HISS": 5e-17}, "its_range_among_the_hybrids_in_decades": 0.8, "in_HSE06": {"coupling_eV_per_u½Å": 0.16, "coupling_taken_at": "Ga_C(0)", "Sommerfeld_factor_at_300_K": 16.0, "coefficient_at_300_K_cm³_per_s": 3.4e-09, "cross_section_cm²": {"150 K": 3.8e-16, "450 K": 2.3e-16}, "its_activation_energy_near_300_K_eV": -0.01}}, "agreement_between_methods": {"the_level_lies": {"in the gap's lower half": "HSE06, DD-r²SCAN, HISS and r²SCAN"}, "the_lower_barrier_on_the_curves_is": {"the hole's": "HSE06, DD-r²SCAN, HISS and r²SCAN"}, "the_electron's_capture_is": {"inverted": "HSE06, DD-r²SCAN, HISS and r²SCAN"}, "the_hole's_capture_is": {"inverted": "HSE06, DD-r²SCAN, HISS and r²SCAN"}, "range_of_λ_among_the_hybrids_as_percent_of_its_mean": 23}, "atoms_in_HSE06": {"orbital_that_takes_the_carrier": "By Löwdin's projections at x = 0.5 and one k-point, which can make like atoms differ, it has 33% on C4 (mostly p) and 11% on Ga1 (mostly p), and 8% on the half of the atoms that is furthest from the defect.", "bonds_and_near_distances_that_change_most_Å_from_0_to_-1": ["C4–Ga1 1.867 → 1.785", "C8–C12 1.549 → 1.519", "C10–C7 1.549 → 1.519", "C9–C11 1.548 → 1.519", "C5–C3 1.521 → 1.501", "C6–C2 1.521 → 1.501"], "columns": "atom | place at x = 0, in Å from the defect's middle | move to x = 1, in Å | moments at x = 0 and 1, in μB", "nearest_atoms": ["Ga1 | 0.00 0.00 0.00 | 0.03 0.03 0.03 | 0.12 0.00", "C5 | -1.78 0.05 -1.78 | -0.01 0.00 -0.01 | 0.01 0.00", "C6 | -1.78 -1.78 0.05 | -0.01 -0.01 0.00 | 0.01 0.00", "C7 | 1.83 0.03 1.83 | 0.01 0.02 0.01 | 0.03 0.00", "C8 | 1.83 1.83 0.03 | 0.01 0.01 0.02 | 0.03 0.00", "C9 | 0.03 1.83 1.83 | 0.02 0.01 0.01 | 0.03 0.00", "C10 | 2.72 0.92 2.72 | 0.00 -0.01 0.00 | 0.04 0.00", "C11 | 0.92 2.72 2.72 | -0.01 0.00 0.00 | 0.04 0.00", "C12 | 2.72 2.72 0.92 | 0.00 0.00 -0.01 | 0.04 0.00"]}, "curves_in_HSE06": {"columns": "x | Q in u½Å | the cell's energy in eV above its own minimum, of Ga_C(0) | of Ga_C(-1). Brackets mark a point that the curve leaves out, as one charge's electrons are changing their state there or before it, and a dash one that wasn't obtained.", "points": ["-3.84 | -2.01 | 2.580 | 4.626", "-2.74 | -1.44 | 1.381 | 2.944", "-1.74 | -0.91 | 0.583 | 1.676", "-0.81 | -0.42 | 0.132 | 0.774", "0.00 | 0.00 | 0.000 | 0.248", "0.25 | 0.13 | 0.013 | 0.142", "0.50 | 0.26 | 0.053 | 0.064", "0.75 | 0.39 | 0.121 | 0.016", "1.00 | 0.52 | (0.213) | 0.000", "1.74 | 0.91 | (0.308) | 0.151", "2.46 | 1.29 | – | 0.619", "3.15 | 1.65 | – | 1.420", "3.85 | 2.02 | – | 2.623"]}, "host_crystal": {"primitive_cell_Å": ["0.0000 1.7799 -1.7799", "-1.7799 -1.7799 0.0000", "0.0000 1.7799 1.7799"], "supercell_matrix": [[-3, 0, 3], [-3, 0, -3], [-3, -6, -3]], "nearest_image_Å": 10.7, "means_over_directions_in_r²SCAN": {"optical_permittivity": 5.78, "static_permittivity": 5.78}, "masses_of_one_band_and_valley_in_HSE06": {"electron": {"density_of_states": 0.48, "harmonic_mean": 0.37}, "hole": {"density_of_states": 0.61, "harmonic_mean": 0.33}}}, "notes_on_the_results": {"notes_with_values_in_HSE06_unless_they_name_another_method": ["In HSE06 the carrier changes its orbital on the defect between the minima. The curves keep to one orbital, so barriers beyond that change are less sure."]}, "run_times": ["HSE06 relaxation and search for lower electronic states in our DFT code, 3 runs (216 atoms): 20 to 26 s each on one H100.", "HSE06 in our DFT code: both charges' relaxations, the points of both curves, and the searches for lower electronic states (216 atoms): 246 s on one H100.", "HSE06 relaxation of the perfect supercell, and band edges in the primitive cell, in our DFT code (216 atoms): 9 s on one H200.", "HSE06 electron–phonon couplings with the band edges in our DFT code (216 atoms): 110 s on one H100.", "DD-r²SCAN in our DFT code: both charges' relaxations, the points of both curves, and the searches for lower electronic states (216 atoms): 230 s on one H100.", "DD-r²SCAN relaxation of the perfect supercell, and band edges in the primitive cell, in our DFT code (216 atoms): 15 s on one H200.", "HISS in our DFT code: both charges' relaxations, the points of both curves, and the searches for lower electronic states (216 atoms): 191 s on one H100.", "HISS relaxation of the perfect supercell, and band edges in the primitive cell, in our DFT code (216 atoms): 27 s on one H200.", "r²SCAN in our DFT code: both charges' relaxations, the points of both curves, and the searches for lower electronic states (216 atoms): 952 s on 32 vCPUs (Intel Xeon).", "r²SCAN relaxation of the perfect supercell, and band edges in the primitive cell, in our DFT code (216 atoms): 27 s on 32 vCPUs (Intel Xeon)."]}